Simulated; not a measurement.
{"fragment": "CH3CH(CH3)NC(CH3)NC(CH2)CH3", "formula": "C8H15N2", "face": "Cu(111)", "about": "Part of a network of reactions for the thermal atomic layer deposition of Cu on itself. The slab was cut from the crystal at rev-vdW-DF2's lattice (a = 3.608 Å), and is 6.2 Å thick, with its lowest 50% of atoms held. In rev-vdW-DF2's tests of this slab with Cl, CO and an adatom, a finer k-mesh than the energies' moved an energy of adsorption by up to 0.02 eV (1.4%), a wider cell (where the site was the same) by 0.03 eV (2.2%), and more held layers by 0.04 eV (3.0%), where the percentages are of those energies' mean size.", "method": "Plane-wave PAW DFT. rev-vdW-DF2 made the structures and vibrations, from starts that learned potentials proposed, and r²SCAN+rVV10, optB88-vdW and RPBE are single points on those structures. optB88-vdW is close kin to rev-vdW-DF2, so their agreement shows little, and RPBE has no dispersion, so it binds large fragments too weakly. A star marks what is adsorbed. Each fragment is alone in its cell on a clean face, where a film that grows is crowded and rough. Energies are electronic, with no zero-point energy unless they say so. The slab is Cu100, with its lowest 50 atoms held, in a cell of 1.41 nm² by 25 Å, with a dipole correction. Its k-mesh is 2×2 shifted for structures and 3×3 shifted for energies, which are extrapolated from a Gaussian smearing of 0.2 eV. Each energy had a search for lower electronic states. rev-vdW-DF2's also tested for a magnet, and the other methods have spin only where it found one. Free molecules and solids were relaxed in rev-vdW-DF2 too, in cells and meshes of their own, and each method has one cutoff for them and the slab. Atoms count as bonded within 1.22 times the sum of their covalent radii plus 0.1 Å, and hollows of different stacking aren't told apart. Wavenumbers are with the slab held still, so by the reduced mass the stretch of a bond to one of its atoms is too low, by up to about half where that atom is much the lighter.", "search": "The learned potential PET-MAD relaxed 112 starts, which were made by docking it at random sites. It then tried 96 changes to the lowest. Another learned potential relaxed 144 more starts. DFT relaxed 4 of the proposed structures.", "known_errors": ["Against 9 binding energies of H, O and small molecules on Ru, Rh and Ir, derived from measurements, the mean absolute error was 0.33 eV (29% of the mean size) in rev-vdW-DF2, 0.49 (43%) in r²SCAN+rVV10, 0.33 (29%) in optB88-vdW and 0.29 (25%) in RPBE. In rev-vdW-DF2, all of them were too strong. RPBE's error is mostly that of NH₃ and two alkanes, which it binds too weakly or not at all. In rev-vdW-DF2, 7 differences between them of over 0.2 eV (0.61 on average) were 25% off, and 100% had the right sign. So rev-vdW-DF2 missed our pass mark (0.2 eV and 25%, with differences under 50% off and 85% right in sign). Trends between faces are barely tested. No measured case had a halogen, a precursor or a large ligand, or was on Mo or a compound.", "A random 75 early fragments were searched again, about three times as hard and from another seed. In rev-vdW-DF2 that found a state over 0.1 eV lower (3% of a mean formation energy) in 6 of them, by at most 0.8 eV. The larger ones among them had had about 50 to 65 starts on PET-MAD, where later ones have 112."], "first_starts_that_became_something_else_on_PET-MAD": {"cyclo[C(CH3)CH2N(CH(CH3)2)C(CH3)N]*": 1, "cyclo[C(CH3)CH2N(C(CH3)(NCH(CH3)2))]*": 1}, "formation_energy_eV": {"reaction": "8 CH4(g) + 2 NH3(g) → CH3CH(CH3)NC(CH3)NC(CH2)CH3* + 11.5 H2(g)", "rev-vdW-DF2": 6.91, "r²SCAN+rVV10": 7.45, "optB88-vdW": 6.71, "RPBE": 10.41, "range": "3.70 eV, 47% of their mean size (0.74 eV without RPBE)", "signs": "agree"}, "in_rev-vdW-DF2": {"bonded": "C to 1 Cu; N to 2 Cu; N to 1 Cu", "bonds_to_the_slab_Å": {"C1–Cu(s)": [2.25], "N9–Cu(s)": [2.13, 2.18], "N15–Cu(s)": [1.99]}, "own_bonds_Å": {"C1–C4": 1.38, "C4–C5": 1.51, "C4–N9": 1.41, "N9–C10": 1.38, "C10–C11": 1.51, "C10–N15": 1.31, "N15–C16": 1.48, "C16–C18": 1.53, "C16–C22": 1.53}, "bader_charge_e": -0.46, "bader_charges_e": {"C1": -0.13, "C4": 0.31, "C5": 0.01, "N9": -1.12, "C10": 1.01, "C11": 0.02, "N15": -1.12, "C16": 0.34, "C18": 0.02, "C22": 0.02}, "work_function_eV": {"clean": 5.04, "with_it": 3.86}, "d_band_centre_of_the_bonded_atoms_when_clean_eV": -2.45, "largest_move_of_a_slab_atom_Å": 0.16, "wavenumbers_cm-1": "36 59 68 74 93 122 138 144 161 175 196 209 219 243 264 294 327 382 404 426 470 491 540 561 666 760 776 795 839 872 897 924 929 977 991 1006 1011 1048 1114 1121 1157 1234 1298 1299 1332 1337 1344 1351 1352 1367 1412 1419 1426 1426 1434 1444 1451 1455 1490 1536 2779 2927 2933 2942 2961 2983 2986 2996 3004 3009 3009 3016 3024 3089 3105", "poses_and_their_eV_above_it_on_the_structures_mesh": [["C to 1 Cu; N to 2 Cu; N to 1 Cu", 0.0], ["C to 1 Cu (×2); N to 2 Cu; N to 1 Cu", 0.02], ["C to 1 Cu; N to 1 Cu (×2)", 0.04]], "structure_Å": "C1 0.00 0.00 2.21; H2 -0.80 0.75 2.11; H3 0.96 0.35 2.60; C4 -0.33 -1.34 2.30; C5 0.61 -2.31 2.97; H6 1.66 -2.07 2.72; H7 0.41 -3.35 2.65; H8 0.51 -2.25 4.06; N9 -1.57 -1.79 1.79; C10 -2.47 -2.41 2.63; C11 -2.26 -2.27 4.12; H12 -1.77 -1.31 4.33; H13 -1.63 -3.08 4.50; H14 -3.21 -2.30 4.66; N15 -3.48 -3.03 2.08; C16 -4.55 -3.72 2.84; H17 -5.13 -4.24 2.05; C18 -5.55 -2.76 3.50; H19 -6.43 -3.32 3.83; H20 -5.14 -2.23 4.37; H21 -5.88 -2.00 2.77; C22 -4.05 -4.84 3.76; H23 -4.90 -5.48 4.04; H24 -3.60 -4.47 4.69; H25 -3.31 -5.46 3.23; Cu(s) 0.37 -0.68 0.10; Cu(s) -1.01 -2.96 0.04; Cu(s) -2.31 -0.75 0.09; Cu(s) -3.63 -3.01 0.09"}, "run_times": ["a search for a fragment's poses with the learned potential PET-MAD (125 atoms): 1,484 s on 16 vCPUs (Intel Xeon).", "relaxations with a learned potential, and not DFT (125 atoms): 40 s on one shared H100.", "rev-vdW-DF2 relaxation of a slab, 5 runs (100 to 125 atoms): 52 to 1,001 s each on 16 vCPUs (AMD EPYC, Intel Xeon).", "rev-vdW-DF2 single point on a slab, with a search for lower electronic states, 4 runs (100 to 125 atoms): 39 to 1,971 s each on 16 vCPUs (AMD EPYC, Intel Xeon).", "r²SCAN+rVV10 single point on a slab, with a search for lower electronic states, 2 runs (100 to 125 atoms): 264 to 279 s each on 16 vCPUs (AMD EPYC).", "optB88-vdW single point on a slab, with a search for lower electronic states, 2 runs (100 to 125 atoms): 125 to 194 s each on 16 vCPUs (Intel Xeon).", "RPBE single point on a slab, with a search for lower electronic states, 2 runs (100 to 125 atoms): 118 to 120 s each on 16 vCPUs (AMD EPYC, Intel Xeon).", "rev-vdW-DF2 force constants of an adsorbate by finite differences in the DFT code, 5 runs (125 atoms): 1,021 to 2,365 s each on 16 vCPUs (AMD EPYC, Intel Xeon)."]}